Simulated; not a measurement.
{"fragment": "(CH3)3CNH2", "formula": "C4H11N", "covered_by": "(MeCp)*, 3 in the cell, or 1.9 a nm²", "abbreviations": {"MeCp": "methylcyclopentadienyl, C6H7"}, "face": "Rh(111)", "about": "Part of a network of reactions for the thermal atomic layer deposition of Rh on itself. The slab was cut from the crystal at rev-vdW-DF2's lattice (a = 3.811 Å), and is 6.6 Å thick, with its lowest 50% of atoms held. In rev-vdW-DF2's tests of this slab with Cl, CO and an adatom, a finer k-mesh than the energies' moved an energy of adsorption by up to 0.01 eV (0.6%), a wider cell (where the site was the same) by 0.04 eV (2.1%), and more held layers by 0.06 eV (3.0%), where the percentages are of those energies' mean size. The clean slab has no moment in rev-vdW-DF2, but r²SCAN+rVV10 has a magnetic state that is 3 meV an atom lower, which isn't used.", "method": "Plane-wave PAW DFT in our DFT code. rev-vdW-DF2 made the structures and vibrations, from starts that learned potentials proposed, and r²SCAN+rVV10, optB88-vdW and RPBE are single points on those structures. optB88-vdW is close kin to rev-vdW-DF2, so their agreement shows little. RPBE has no dispersion, so it binds large fragments too weakly, to the slab and to each other. A star marks what is adsorbed. Energies are electronic, with no zero-point energy unless they say so. PET-MAD ran with D3 dispersion. The slab is Rh100, with its lowest 50 atoms held, in a cell of 1.57 nm² by 25 Å, with a dipole correction. Its k-mesh is 2×2 shifted for structures and 3×3 for energies, which are extrapolated from a Gaussian smearing of 0.2 eV. Each energy had a search for lower electronic states. rev-vdW-DF2's also tested for a magnet, and the other methods have spin only where it found one. In a bond or a structure the slab's atoms are marked (s) and the layer's (l), and z is from the slab's highest atom under the layer alone. Atoms count as bonded within 1.22 times the sum of their covalent radii plus 0.1 Å, and hollows of different stacking aren't told apart. Wavenumbers are with the slab held still, so by the reduced mass the stretch of a bond to one of its atoms is too low, by up to about half where that atom is much the lighter. The layer is held still too, so the stretch of a heavy atom's bond to one of its light atoms can be several times too low. The layer's copies are spectators, and whatever the equation names is added to them. Every structure has that same count, which stay whole on the slab but are arranged anew, and its energy is taken against the layer alone, as its own search arranged it, which needn't be the lowest way. What is added can squeeze the spectators into the rest of a small cell, which can cost more than on a wide face at this coverage. Only a metal atom that is added, bare or in a complex, may bond to spectators, and not if one of its ligands is their like. Any other bond to one counts as another species, and so as another step. Whether such a layer would form, or last at a process's temperature, isn't tested here.", "the_layer_alone_in_rev-vdW-DF2": {"copies_by_their_bonds": {"C to 1 Rh (×5)": 3}}, "known_errors": ["Against 9 binding energies of H, O and small molecules on Ru, Rh and Ir, derived from measurements, the mean absolute error was 0.33 eV (29% of the mean size) in rev-vdW-DF2, 0.49 (43%) in r²SCAN+rVV10, 0.33 (29%) in optB88-vdW and 0.29 (25%) in RPBE. In rev-vdW-DF2, all of them were too strong. RPBE's error is mostly that of NH₃ and two alkanes, which it binds too weakly or not at all. In rev-vdW-DF2, 7 differences between them of over 0.2 eV (0.61 on average) were 25% off, and 100% had the right sign. So rev-vdW-DF2 missed our pass mark (0.2 eV and 25%, with differences under 50% off and 85% right in sign). Trends between faces are barely tested. No measured case had a halogen, a precursor or a large ligand, or was on Mo or a compound.", "That check is of clean faces. Among spectators only two values were checked, water's binding among O on Ru and CO's barrier to burning among O on Rh (with 0.44 of a layer, against the measured 0.5), and the mean absolute error was 0.18 eV (20% of the mean size) in rev-vdW-DF2, 0.33 (37%) in r²SCAN+rVV10, 0.18 (21%) in optB88-vdW and 0.27 (30%) in RPBE. These are too few for a pass.", "A lower arrangement may exist. A fragment that is no step's reactant has seldom had such a start.", "Of 161 random states and tops on covered faces, a search twice as long from another seed found one lower by over 0.1 eV for 29 (18%), by 1.12 eV at most, and only a higher one for 25. It found one for 1 of the 2 that had none.", "In 14 random cases with no spin in the narrower cells, VASP's r²SCAN+rVV10 gave the saddles' heights over their two ends within 0.008 eV of this program's on average (1.0% of their mean size), and 0.04 eV at worst."], "search": "The learned potential PET-MAD relaxed 69 starts, and then 32 changes to the lowest. Another learned potential relaxed the lowest again. DFT relaxed 3 of the proposed structures.", "reaction": "(CH3)3CNH2(g) → (CH3)3CNH2*", "its_energy_eV": {"covered": {"rev-vdW-DF2": -1.25, "r²SCAN+rVV10": -1.44, "optB88-vdW": -1.39, "RPBE": 0.15, "range": "1.59 eV, 150% of their mean size (0.19 eV without RPBE)", "signs": "differ, but only by RPBE's"}, "clean": {"rev-vdW-DF2": -1.44, "r²SCAN+rVV10": -1.67, "optB88-vdW": -1.51, "RPBE": -0.32}}, "rise_from_the_clean_face_eV": {"rev-vdW-DF2": 0.19, "r²SCAN+rVV10": 0.23, "optB88-vdW": 0.12, "RPBE": 0.47, "range": "0.35 eV, 139% of their mean size (0.11 eV without RPBE)", "signs": "agree"}, "in_rev-vdW-DF2": {"bonded": "N to 1 Rh", "bonded_on_the_clean_face": "N to 1 Rh", "bonds_to_the_slab_Å": {"N14–Rh(s)": [2.18]}, "own_bonds_Å": {"C1–C5": 1.54, "C5–C6": 1.53, "C5–C10": 1.52, "C5–N14": 1.5}, "bader_charge_e": 0.12, "bader_charges_e": {"C1": 0.02, "C5": 0.33, "C6": 0.01, "C10": 0.0, "N14": -0.94}, "work_function_eV": {"the_layer_alone": 3.85, "with_it": 3.49}, "wavenumbers_cm-1": "48 54 62 103 130 188 230 273 284 326 359 400 431 526 592 735 868 909 917 935 987 991 1060 1096 1178 1228 1293 1343 1345 1371 1404 1409 1413 1429 1447 1451 1544 2849 2855 2930 2954 2957 2994 2998 2999 3010 3247 3313", "to_the_nearest_spectators_Å": ["H13–H(l) 2.41", "H12–H(l) 2.58", "C6–H(l) 2.96"], "structure_Å": "C1 0.00 0.00 4.53; H2 -0.61 -0.26 5.41; H3 0.93 -0.59 4.58; H4 0.26 1.07 4.60; C5 -0.77 -0.30 3.24; C6 -1.09 -1.79 3.14; H7 -1.64 -2.01 2.21; H8 -1.71 -2.10 4.00; H9 -0.17 -2.39 3.14; C10 -2.04 0.54 3.17; H11 -2.70 0.30 4.01; H12 -1.80 1.62 3.20; H13 -2.58 0.35 2.22; N14 0.12 0.08 2.09; H15 0.38 1.08 2.17; H16 1.01 -0.44 2.16; Rh(s) -0.21 -0.04 -0.06; H(l) -4.82 1.21 2.37; H(l) -3.55 3.31 2.32; H(l) -1.42 -4.61 2.32"}, "notes": ["Some of the clean face's values are from a cell of another width."], "run_times": ["a search for a fragment's layers with the learned potential PET-MAD (191 atoms): 3,828 s on 16 vCPUs (AMD EPYC).", "anneals by molecular dynamics, and relaxations with a learned potential, and not DFT (139 atoms): 109 s on one shared H100.", "relaxations with a learned potential, and not DFT, 2 runs (139 to 155 atoms): 2 to 3 s each on one shared H100.", "rev-vdW-DF2 relaxation of a slab in our DFT code, 7 runs (139 to 155 atoms): 261 to 1,825 s each on 16 vCPUs (AMD EPYC, Intel Xeon).", "a run of our DFT code that needed more memory (139 atoms): 1,418 s on 16 vCPUs (AMD EPYC).", "rev-vdW-DF2 single point on a slab in our DFT code, with a search for lower electronic states (139 atoms): 635 s on 32 vCPUs (AMD EPYC).", "a search for a fragment's poses with the learned potential PET-MAD (116 atoms): 995 s on 16 vCPUs (Intel Xeon).", "a search for a fragment's poses among spectators with the learned potential PET-MAD (155 atoms): 733 s on 16 vCPUs (Intel Xeon).", "rev-vdW-DF2 single point on a slab in our DFT code, with a search for lower electronic states, 3 runs (139 to 155 atoms): 92 to 1,668 s each on 16 vCPUs (AMD EPYC, Intel Xeon).", "r²SCAN+rVV10 single point on a slab in our DFT code, with a search for lower electronic states, 2 runs (139 to 155 atoms): 552 to 1,041 s each on 16 vCPUs (AMD EPYC, Intel Xeon).", "optB88-vdW single point on a slab in our DFT code, with a search for lower electronic states, 2 runs (139 to 155 atoms): 456 to 472 s each on 16 vCPUs (Intel Xeon).", "RPBE single point on a slab in our DFT code, with a search for lower electronic states, 2 runs (139 to 155 atoms): 117 to 147 s each on 16 vCPUs (AMD EPYC, Intel Xeon).", "rev-vdW-DF2 force constants of an adsorbate by finite differences in our DFT code, 3 runs (155 atoms): 1,409 to 1,732 s each on 16 vCPUs (AMD EPYC, Intel Xeon)."]}